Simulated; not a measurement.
{"formula": "V6Mn5Ir", "space_group": "Immm", "property": "relaxed structure and formation energy", "method": {"name": "r²SCAN", "program": "dft", "known_error": "On magnetic metals in our tests, it missed measured formation enthalpies by 0.08 eV per atom and volumes by 2% on average. Its competing phases and elements may have used any of our builds. Put on one zero, their energies agreed within 0.13 meV per atom in nine of ten, but about one magnetic run in fifty ended in another state."}, "notes": ["A learned potential took the relaxation's first steps, and DFT finished it. No distortion of lower symmetry was looked for, except any that an order of spins or orbitals brings, so the crystal may be unstable against one.", "The values with spin–orbit coupling rest on a further run, with no atom moved and the spins started along c. All the others leave it out.", "The hull is built from a list of measured and predicted phases of these elements, in the same method. Most of those were relaxed by a learned potential and then loosely by DFT, which in a few left the potential's cell as it was.", "In our tests the cohesive energies of 22 transition metals missed by 0.4 eV per atom on average, and a compound carries its elements' errors in proportion.", "The states at the Fermi level are averaged over about 0.1 eV.", "A label such as V1 counts that element's sites, in the structure's order.", "The formation energy is relative to bcc V, antiferromagnetic δ-Mn (lower in r²SCAN than its usual form) and fcc Ir.", "Our list of phases has no other structure of this formula, so none was compared.", "r²SCAN can give a metal moments that are too large, or that the real one lacks, and can choose the wrong order.", "r²SCAN's large moments on V made several metals' volumes over 5% too large in our tests."], "structure": {"cell": {"a": 4.251, "b": 6.004, "c": 12.742}, "sites": [["V", "4g", 0, 0.2476, 0], ["V", "8l", 0, 0.2509, 0.333], ["Mn", "2b", 0, 0.5, 0.5], ["Mn", "4i", 0, 0, 0.167], ["Mn", "4j", 0.5, 0, 0.3333], ["Ir", "2c", 0.5, 0.5, 0]], "relaxed_in": "r²SCAN", "before_relaxation": {"source": "a calculated one from the Alexandria database", "space_group": "Immm", "cell": {"a": 4.109, "b": 5.814, "c": 12.313}, "sites": [["V", "4g", 0, 0.2368, 0], ["V", "8l", 0, 0.2556, 0.3285], ["Mn", "2b", 0, 0.5, 0.5], ["Mn", "4i", 0, 0, 0.1671], ["Mn", "4j", 0.5, 0, 0.3342], ["Ir", "2c", 0.5, 0.5, 0]]}}, "values": {"formation_energy_eV_per_atom": -0.282, "energy_above_hull_meV_per_atom": 33, "cohesive_energy_eV_per_atom": 4.56, "band_gap_eV": 0.0, "states_at_fermi_level_per_eV_per_atom": 0.53, "unenhanced_sommerfeld_coefficient_mJ_per_K2_per_mol_of_atoms": 1.24, "density_g_per_cm3": 7.89, "volume_Å3_per_atom": 13.55, "magnetic_order": "ferrimagnetic", "kind_of_order_is_decided_in_this_method": true, "net_moment_μB_per_formula_unit": 1.2, "formation_energy_with_spin_orbit_eV_per_atom": -0.283, "band_gap_with_spin_orbit_eV": 0.0, "states_at_fermi_level_with_spin_orbit_per_eV_per_atom": 0.53, "dimensions_of_bonding": 3, "is_polar": false, "nearest_neighbours_Å": {"V–Mn": 2.59, "V–Ir": 2.61}, "neighbours": {"V1": "6 Mn (2 at 2.59, 2 at 2.60 and 2 at 2.61 Å), 2 Ir at 2.61 Å and 6 V (1 at 2.97, 4 at 3.01 and 1 at 3.03 Å)", "V2": "7 Mn (1 at 2.59, 4 at 2.60 and 2 at 2.61 Å), 1 Ir at 2.61 Å and 6 V (1 at 2.99, 2 at 3.00 and 3 at 3.01 Å)", "Mn1": "8 V (4 at 2.59 and 4 at 2.60 Å), 2 Ir at 3.00 Å and 4 Mn at 3.01 Å", "Mn2": "8 V at 2.60 Å and 6 Mn (4 at 3.00 and 2 at 3.01 Å)", "Mn3": "8 V (2 at 2.59 and 6 at 2.61 Å), 4 Mn at 3.00 Å and 2 Ir at 3.00 Å", "Ir": "8 V at 2.61 Å and 6 Mn at 3.00 Å"}, "lowest_mixture_of_other_formulas": [{"formula": "VMn", "space_group": "Pm-3m", "share_of_atoms": 0.667, "formation_energy_eV_per_atom": -0.224, "structure_is_from": "the Materials Project"}, {"formula": "V3Ir", "space_group": "Pm-3n", "share_of_atoms": 0.222, "formation_energy_eV_per_atom": -0.563, "structure_is_from": "the Materials Project"}, {"formula": "Mn3Ir", "space_group": "Pm-3m", "share_of_atoms": 0.111, "formation_energy_eV_per_atom": -0.363, "structure_is_by_analogy": true}], "energy_above_that_mixture_meV_per_atom": 33}, "run_times": {"relaxation_and_ground_state": ["The learned potential PET-OMat, first guess at the structure, which DFT may not use (12 atoms): 10 s on 4 vCPUs (AMD EPYC).", "r²SCAN single point (12 atoms, 64 k-points, spin-polarised): 55 s on 4 vCPUs (AMD EPYC).", "r²SCAN single point, 6 runs (12 atoms, 192 k-points, spin-polarised, light settings): 1.9 to 4.0 min each on 16 vCPUs (AMD EPYC), summing to 20 min.", "r²SCAN relaxation, 3 runs: from 16 s (12 atoms, 240 k-points, 7 steps) to 43 s (24 atoms, 120 k-points, spin-polarised, 7 steps) on 16 vCPUs (AMD EPYC), summing to 86 s.", "r²SCAN single point, 35 runs (12 atoms): from 12 s (192 k-points, light settings) to 55 s (192 k-points, spin-polarised, light settings) on 4 vCPUs (AMD EPYC), summing to 20 min.", "r²SCAN single point, 42 runs (spin-polarised): from 10 s to 25 s (both of those: 12 atoms, 192 k-points, light settings) on 16 vCPUs (AMD EPYC), summing to 13 min.", "r²SCAN single point, with its SCF unconverged (12 atoms, 192 k-points, spin-polarised, light settings): 5.8 min on 4 vCPUs (AMD EPYC).", "r²SCAN single point with band energies (12 atoms, 540 k-points, bands at 210 k-points, spin-polarised): 30 s on 16 vCPUs (AMD EPYC).", "r²SCAN single point with density of states (12 atoms, 135 k-points, 1,080-point k-mesh for the density of states, spin-polarised): 18 s on 16 vCPUs (AMD EPYC).", "r²SCAN+SOC single point with density of states (12 atoms, 135 k-points, 1,080-point k-mesh for the density of states): 60 s on 16 vCPUs (AMD EPYC).", "Together these used 11 vCPU-hours."]}}